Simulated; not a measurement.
{"formula": "Ca2Al2Ge3", "space_group": "C2/m", "property": "relaxed structure and formation energy", "method": {"name": "r²SCAN", "program": "dft", "known_error": "On alloys and other crystals with few anions or none in our tests, it missed measured formation enthalpies by 0.05 eV per atom and volumes by 1.5% on average. Its competing phases and elements may have used any of our builds. Put on one zero, their energies agreed within 0.13 meV per atom in nine of ten, but about one magnetic run in fifty ended in another state."}, "notes": ["A learned potential took the relaxation's first steps, and DFT finished it. No distortion of lower symmetry was looked for, except any that an order of spins or orbitals brings, so the crystal may be unstable against one.", "The hull is built from a list of measured and predicted phases of these elements, in the same method. Most of those were relaxed by a learned potential and then loosely by DFT, which in a few left the potential's cell as it was.", "The states at the Fermi level are averaged over about 0.1 eV.", "A label such as Ca1 counts that element's sites, in the structure's order.", "The formation energy is relative to fcc Ca, fcc Al and diamond Ge.", "Our list of phases has no other structure of this formula, so none was compared."], "values": {"formation_energy_eV_per_atom": -0.519, "energy_above_hull_meV_per_atom": 41, "cohesive_energy_eV_per_atom": 3.8, "band_gap_eV": 0.0, "states_at_fermi_level_per_eV_per_atom": 0.31, "unenhanced_sommerfeld_coefficient_mJ_per_K2_per_mol_of_atoms": 0.73, "density_g_per_cm3": 3.68, "volume_Å3_per_atom": 22.67, "magnetic_order": "none", "dimensions_of_bonding": 3, "is_polar": false, "nearest_neighbours_Å": {"Ge–Ge": 2.44, "Al–Ge": 2.54, "Ca–Ge": 3.0}, "neighbours": {"Ca1": "7 Ge at 3.05 to 3.28 Å and 3 Al (2 at 3.34 and 1 at 3.42 Å)", "Ca2": "6 Ge at 3.00 to 3.11 Å and 5 Al (2 at 3.50, 2 at 3.60 and 1 at 3.68 Å)", "Al1": "4 Ge (3 at 2.54 and 1 at 2.64 Å), 3 Al (1 at 2.97 and 2 at 3.04 Å) and 3 Ca (1 at 3.42 and 2 at 3.50 Å)", "Al2": "4 Ge (2 at 2.55, 1 at 2.57 and 1 at 2.60 Å), 2 Al at 3.04 Å and 2 Ca at 3.34 Å", "Ge1": "4 Al (1 at 2.54, 2 at 2.55 and 1 at 2.64 Å) and 3 Ca (1 at 3.00 and 2 at 3.03 Å)", "Ge2": "3 Al (2 at 2.54 and 1 at 2.57 Å) and 4 Ca (1 at 3.02, 1 at 3.05 and 2 at 3.10 Å)", "Ge3": "1 Ge at 2.44 Å, 1 Al at 2.60 Å (Ge–Ge–Al 118°) and 6 Ca (2 at 3.11, 2 at 3.13 and 2 at 3.28 Å)"}, "shortest_distances_of_other_pairs_Å": {"Ca–Ca": 3.72}, "lowest_mixture_of_other_formulas": [{"formula": "CaAl2Ge2", "space_group": "P-3m1", "share_of_atoms": 0.714, "formation_energy_eV_per_atom": -0.481, "structure_is_from": "the Materials Project"}, {"formula": "CaGe", "space_group": "Cmcm", "share_of_atoms": 0.286, "formation_energy_eV_per_atom": -0.757, "structure_is_from": "the Materials Project"}], "energy_above_that_mixture_meV_per_atom": 41}, "structure": {"cell": {"a": 15.985, "b": 4.103, "c": 11.863, "beta": 125.33}, "sites": [["Ca", "4i", 0.1143, 0, 0.459], ["Ca", "4i", 0.2321, 0, 0.8361], ["Al", "4i", 0.0842, 0, 0.1496], ["Al", "4i", 0.4647, 0, 0.1929], ["Ge", "4i", 0.1144, 0, 0.9616], ["Ge", "4i", 0.3416, 0, 0.6968], ["Ge", "4i", 0.4269, 0, 0.3789]], "relaxed_in": "r²SCAN", "before_relaxation": {"source": "a calculated one from the Alexandria database", "space_group": "C2/m", "cell": {"a": 16.04, "b": 4.118, "c": 11.96, "beta": 125.39}, "sites": [["Ca", "4i", 0.1114, 0, 0.4563], ["Ca", "4i", 0.2318, 0, 0.8356], ["Al", "4i", 0.0846, 0, 0.15], ["Al", "4i", 0.4646, 0, 0.1937], ["Ge", "4i", 0.1151, 0, 0.9621], ["Ge", "4i", 0.3395, 0, 0.6942], ["Ge", "4i", 0.4247, 0, 0.3776]]}}, "notes_on_the_results": {"notes": ["The relaxed crystal is itself among the listed phases, one from Alexandria.", "No moments survive from a start with parallel spins."]}, "run_times": {"relaxation_and_ground_state": ["The learned potential PET-MAD, first guess at the structure, which DFT may not use (14 atoms): 20 s on 4 vCPUs (Intel Xeon).", "r²SCAN single point, 2 runs (14 atoms): 15 s (108 k-points, light settings) and 22 s (36 k-points, spin-polarised) on 4 vCPUs (AMD EPYC).", "r²SCAN single point, 2 runs (14 atoms): 9 s (108 k-points, spin-polarised, light settings) and 15 s (300 k-points) on 16 vCPUs (AMD EPYC).", "r²SCAN relaxation, 2 runs (14 atoms): 12 s (135 k-points, 6 steps) and 24 s (300 k-points, 5 steps) on 16 vCPUs (AMD EPYC).", "r²SCAN single point with band energies (14 atoms, 144 k-points, bands at 232 k-points): 15 s on 16 vCPUs (AMD EPYC).", "Together these used 24 vCPU-minutes."]}}